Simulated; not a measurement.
{"formula": "BiIn3Te6", "space_group": "P2_1/m", "property": "point defect", "of": {"defect": "F on Te's site", "site": ["Te", "2e", 0.2067, 0.25, 0.5665]}, "method": {"name": "r²SCAN+rVV10 supercell at one k-point, searched from several starting structures in PBEsol, corrected for its size, and set against HSE06's band edges", "program": "VASP 6.6.1, with our DFT code for the band edges and the permittivity, and pydefect 0.10.1 for the correction", "known_error": "Twenty donors' levels were 0.15 eV from measured ones on average, but the seven deeper than 0.1 eV were 0.4 off and the worst 1.4; formation energies were 0.5 eV off for Schottky and Frenkel pairs, nearly all in halides, and a like calculation of neutral oxygen vacancies was 0.8 eV off; those tests had no host whose gap r²SCAN closes."}, "notes": ["The remaining notes are on the crystal's structure and ground state.", "Without spin–orbit coupling, the gap in r²SCAN+rVV10 of a compound of Pb, Bi or Po can be far wider than the real one, as it is in PbTe and Bi₂Te₃."], "caution": "Some of these results are doubtful; see the notes after them.", "structure": {"cell": {"a": 12.458, "b": 4.265, "c": 13.889, "beta": 116.92}, "sites": [["Bi", "2e", 0.2268, 0.25, 0.2398], ["In", "2e", 0.2086, 0.25, 0.9373], ["In", "2e", 0.4576, 0.25, 0.6641], ["In", "2e", 0.8454, 0.25, 0.3108], ["Te", "2e", 0.0066, 0.25, 0.7225], ["Te", "2e", 0.2067, 0.25, 0.5665], ["Te", "2e", 0.4352, 0.25, 0.1875], ["Te", "2e", 0.6366, 0.25, 0.5903], ["Te", "2e", 0.6503, 0.25, 0.1016], ["Te", "2e", 0.8723, 0.25, 0.961]], "relaxed_in": "r²SCAN+rVV10", "starting_structure": "a calculated one from the Alexandria database"}, "values": {"host_band_gap_eV": 0.24, "stable_charges": [1, -1], "further_charges_may_be_stable": true, "transition_levels": [{"charges": "+1/-1", "above_valence_band_eV": 0.22, "below_conduction_band_eV": 0.02}], "formation_energy_with_fermi_level_at_valence_band_top_eV": {"+1": 0.76, "-1": 1.21}, "formation_energy_with_fermi_level_in_mid_gap_eV": 0.88, "growth_for_these_energies": {"favours_the_defect": "most", "chemical_potentials_from_elements_at_0_K_eV": {"F": -3.56, "Te": -0.28}, "in_equilibrium_with": ["the phases into which the crystal would decompose, in its place", "solid In₂Te₃ from our own calculations", "solid InF₃ from the Materials Project", "solid In₇Te₁₀ from the Materials Project"]}}, "ground_state": {"method": "r²SCAN+rVV10", "program": "our DFT code", "energy_above_hull_meV_per_atom": 69, "magnetic_order": "none"}, "notes_on_the_results": {"notes": ["Charges from +1 to −1 were calculated, in a supercell of 60 atoms whose images lie 12.5 Å apart. There, at one mean-value k-point, away from Γ, VASP relaxed 13 defect structures with PBEsol, and then, with r²SCAN+rVV10, the best at each charge that the defect held. A relaxation stops, often at its first step in the second functional, once it is predicted to gain under 4 meV more in the first or 8 meV in the second, and that gain is counted. One that runs out of steps may have up to 50 meV left. The size correction (after Kumagai and Oba) uses a static permittivity of 19 to 107 by axis, from our DFT code's perturbation theory with r²SCAN. That functional gives this crystal a direct gap of only 0.51 eV, so the permittivity is a rough one, from a coarse k-mesh that avoids the points of high symmetry. Of three sites it is on the one that is lowest at a charge of +1, by 0.00 and 0.14 eV in PBEsol. Its other charges were started only there, and on another site its levels may differ. Of the six sites that Te has, only three were calculated.", "Aligned by the mean electrostatic potential, HSE06's valence-band top lies 0.12 eV below r²SCAN+rVV10's, and its conduction-band bottom 0.07 eV above r²SCAN+rVV10's, whose gap is 0.05 eV with the supercell's settings. Spin–orbit coupling is left out, and may narrow that gap by up to about 1 eV. Unless it is said below, a deep level stays put while those edges move, so its depth changes by that edge's shift.", "The level (+1/−1) takes more than one electron at once, but there the charge 0 lies 0.02 eV higher by a hydrogen-like estimate, so near that a negative U isn't shown.", "At a charge of +1, it has 2 In at 2.17 to 2.22 Å, where Te had 3 In at 2.79 to 2.98 Å (of which 1 In is now 3.88 Å away), and lies 1.2 Å off the site, and 2 Te atoms have moved 0.7 to 0.8 Å off their sites. At a charge of −1, it has 2 In at 2.15 to 2.28 Å, where Te had 3 In at 2.79 to 2.98 Å (of which 1 In is now 3.68 Å away), and lies 1.1 Å off the site, and one In atom has moved 0.8 Å towards the defect's site.", "These energies put the crystal 69 meV per atom above its competing phases of other formulas, so it is taken as level with them, which narrows the chemical potentials' range or fixes them.", "F₂ is taken as no richer than at 1000 K and 1 bar, and all else is at 0 K. No growth is in equilibrium with so unstable a crystal. Its own atoms' chemical potentials are on average 0.07 eV higher than those that are used, and one element's may be many times that, which would shift the formation energies, but not the levels.", "The level (+1/−1) lies so near the conduction-band bottom that the charge −1 may not be stable. Only the nearest neighbours are listed, so longer bonds may be left out.", "The remaining notes are on the crystal's structure and ground state.", "Spin–orbit coupling takes the ground state's density of states at the Fermi level from 0.00 to 0.02 per eV per atom."]}, "run_times": {"this_property": ["Our DFT code, r²SCAN single point (20 atoms, 18 k-points): 22 s on 4 vCPUs (AMD EPYC).", "Our DFT code, r²SCAN single point (20 atoms, 70 k-points): 16 s on 16 vCPUs (AMD EPYC).", "Our DFT code, r²SCAN single point with band energies, 4 runs (20 atoms, 40 k-points): from 16 s (bands at 15 k-points) to 37 s (bands at 83 k-points) on 16 vCPUs (AMD EPYC), summing to 91 s.", "Our DFT code, HSE06 single point with band energies, 5 runs (20 atoms, 18 k-points): from 5.8 min (bands at 10 k-points) to 11 min (bands at 6 k-points) on 32 vCPUs, summing to 41 min.", "Our DFT code, r²SCAN single point with band energies (20 atoms, 48 k-points, bands at 4 k-points): 16 s on 16 vCPUs (AMD EPYC).", "Our DFT code, r²SCAN DFPT permittivity and Born charges with their ground state (20 atoms, 15 k-points): 6.9 min on 16 vCPUs (AMD EPYC).", "Our DFT code, r²SCAN DFPT Γ-point phonons with their ground state (20 atoms, 15 k-points): 40 min on 16 vCPUs (AMD EPYC).", "pydefect, finite-size charge corrections, 12 runs: 2 to 4 s each on 4 vCPUs (AMD EPYC), summing to 33 s.", "Its runs, timed or not, include those on the perfect crystal, and any on an element, but not those behind its hull of competing phases."]}}